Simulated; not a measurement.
{"material": "TaRuB", "space_group": "Pmma (51)", "method": "Plane-wave PAW DFT in our DFT code, on a perfect, fully ordered crystal, which may really be disordered, or stable only at another pressure or temperature. The main method, r²SCAN, relaxed it at 0 K within its space group, and searched its primitive cell for a lower electronic or magnetic state. Its Fermi surface is in r²SCAN, PBEsol, LAK (the meta-GGA of Lebeda, Aschebrock and Kümmel), HSE06 and r²SCAN with spin–orbit coupling, all from that structure and any moments, with no further search. Spin–orbit coupling is left out unless it's named. The interpolated bands were cut into sheets at a row of energies, for a thermal mean at 295 K, and Chambers's formula was summed over the electrons' semiclassical orbits on them, without magnetic breakdown. Except in any section on phonons, the scattering isn't calculated. Every state is assumed to have either the same mean free path λ or the same relaxation time, whose size then cancels from the weak-field Hall coefficient. In r²SCAN with spin–orbit coupling the sheets are the program's coarser ones, since the run with the usual ones failed. The Hall tensors for assumed scattering in r²SCAN, PBEsol, LAK, HSE06 and r²SCAN with spin–orbit coupling, at 295 and 0 K, and any bands' parts of them, come instead from further runs, in which our own code summed the weak-field limit of Chambers's formula over the sheets' triangles, with no orbits. Those sheets were cut at the usual accuracy.", "definitions": "The Hall tensor R is that of E = (R B) × J, and is negative for electrons. Its mean is a third of its trace. The Hall density is 1/|eR|, from that mean, and counts the carriers only for a single round pocket. ρλ is the resistivity times an equal path, and its mean is that of the mean conductivity. The Hall mobility is the size of the mean R over the mean resistivity, so in an anisotropic metal it mixes directions. It's left out where the anisotropy is extreme, or puts it above the mobility for every choice of axes. The ballistic conductance is per area of the named plane. x lies along a, y in the plane of a and b, and z at right angles to both.", "tests": "Our tests, as shares of a Hall tensor's largest component (or of 0.5e-10 m³/C, if that is more), for assumed scattering: in the main method, finer meshes and sheets moved about 4,000 metals' tensors at 0 K by a median 0.3%, about one in 100 by over 10%, and the worst by 56%. Our own sum over the triangles stands in for the orbits where the usual sheets failed, where ρλ differs over tenfold between directions, or where the tensors at 0 and 295 K lie very far apart. In PBEsol, VASP with BoltzTraP2 repeated 131 cells of up to 8 atoms within a median 2.5% for equal paths and 5% for equal times, though a tenth were over about 20% off, and the worst 73%. The finer settings moved the mean transverse magnetoresistance at 100 T nm by a median 0.3% of itself and up to 20%, where it's over 0.001%. HSE06's k-mesh is twice as coarse as the others', and neither it nor the phonons' meshes were tested.", "lab_check": "Our Hall coefficients missed their lab check, which was fixed beforehand for equal paths. In 15 nonmagnetic compounds at room temperature, two of them silicides and none an aluminide, the main method's differed from the measured ones by a median 59%, with one sign wrong, and 5 of 14 elements' signs were wrong too. For equal times the compounds' differed by 57%, with no sign wrong. With the phonons' own scattering they differed by 39%, with no sign wrong, in the 14 that gave a value. Most of the measurements are of films or were read off figures, and three doubtful ones were left out. Other studies of three of our worst misses, which we looked for only afterwards, differ from those used by up to tenfold and lie nearer to ours, so these figures may overstate our errors up to twofold.", "doubts": ["Some of these results are doubtful; see the notes after them."], "with_the_phonons'_scattering": "Its phonons weren't calculated, so its stability is unchecked too.", "Hall_coefficient_at_295_K_for_assumed_scattering_1e-10_m3_C": {"r²SCAN": {"equal_mean_free_paths": {"field along a": -1.13, "field along b": -7.11, "field along c": -2.47, "mean": -3.57}, "equal_relaxation_times": {"field along a": 0.322, "field along b": -9.87, "field along c": -1.73, "mean": -3.76}}, "PBEsol": {"equal_mean_free_paths": {"field along a": -0.936, "field along b": -8.21, "field along c": -2.35, "mean": -3.83}, "equal_relaxation_times": {"field along a": 0.526, "field along b": -10.7, "field along c": -1.78, "mean": -4.0}}, "LAK": {"equal_mean_free_paths": {"field along a": -1.56, "field along b": -5.44, "field along c": -2.93, "mean": -3.31}, "equal_relaxation_times": {"field along a": 0.148, "field along b": -8.03, "field along c": -1.9, "mean": -3.26}}, "HSE06": {"equal_mean_free_paths": {"field along a": -2.67, "field along b": -2.88, "field along c": -2.43, "mean": -2.66}, "equal_relaxation_times": {"field along a": -0.135, "field along b": -8.67, "field along c": -1.39, "mean": -3.4}}, "r²SCAN with spin–orbit coupling": {"equal_mean_free_paths": {"field along a": -1.29, "field along b": -7.79, "field along c": -2.53, "mean": -3.87}, "equal_relaxation_times": {"field along a": 0.356, "field along b": -9.28, "field along c": -2.14, "mean": -3.69}}}, "its_mean_for_equal_paths": {"sign": "All 5 methods with a value have it negative, though they share that assumption.", "range_across_methods_1e-10_m3_C": 1.21, "as_percent_of_their_mean_size": 35.0}, "from_that_mean": {"r²SCAN": {"sign": "as of electrons", "Hall_density_1e22_per_cm3": 1.75, "Hall_density_per_atom": 0.212, "Hall_mobility_for_each_nm_of_path_cm2_V_s": 2.63}, "PBEsol": {"sign": "as of electrons", "Hall_density_1e22_per_cm3": 1.63, "Hall_density_per_atom": 0.197, "Hall_mobility_for_each_nm_of_path_cm2_V_s": 2.85}, "LAK": {"sign": "as of electrons", "Hall_density_1e22_per_cm3": 1.88, "Hall_density_per_atom": 0.228, "Hall_mobility_for_each_nm_of_path_cm2_V_s": 2.37}, "HSE06": {"sign": "as of electrons", "Hall_density_1e22_per_cm3": 2.35, "Hall_density_per_atom": 0.284, "Hall_mobility_for_each_nm_of_path_cm2_V_s": 1.67}, "r²SCAN with spin–orbit coupling": {"sign": "as of electrons", "Hall_density_1e22_per_cm3": 1.61, "Hall_density_per_atom": 0.195, "Hall_mobility_for_each_nm_of_path_cm2_V_s": 2.77}}, "by_band_in_r²SCAN_for_equal_paths": {"about": "The bands near the Fermi level, upwards in energy, but for those with next to no part. Two that a screw axis sticks together on a face of the zone count as one.", "bands": [{"percent_of_the_conductivity": 44.5, "part_of_the_mean_Hall_coefficient_1e-10_m3_C": -1.24}, {"percent_of_the_conductivity": 46.0, "part_of_the_mean_Hall_coefficient_1e-10_m3_C": -0.067}, {"percent_of_the_conductivity": 9.5, "part_of_the_mean_Hall_coefficient_1e-10_m3_C": -2.27}]}, "magnetoresistance": {"about": "The rise of the resistivity in a field, in % and to no finer than 0.001, for equal paths. It depends only on the field times the path. A mean is over fields and currents along x, y and z. These values have no lab check.", "transverse_mean": {"r²SCAN": {"100 T nm": 2.1, "1000 T nm": 57.0}, "PBEsol": {"100 T nm": 2.1, "1000 T nm": 58.0}, "LAK": {"100 T nm": 2.1, "1000 T nm": 56.0}, "HSE06": {"100 T nm": 2.2, "1000 T nm": 66.0}, "r²SCAN with spin–orbit coupling": {"100 T nm": 2.2, "1000 T nm": 66.0}}, "longitudinal_mean": {"r²SCAN": {"100 T nm": 0.85, "1000 T nm": 12.0}, "PBEsol": {"100 T nm": 0.81, "1000 T nm": 12.0}, "LAK": {"100 T nm": 0.86, "1000 T nm": 12.0}, "HSE06": {"100 T nm": 0.91, "1000 T nm": 13.0}, "r²SCAN with spin–orbit coupling": {"100 T nm": 0.73, "1000 T nm": 10.0}}, "in_r²SCAN_at_100_T_nm": {"field along x": {"current along x": 0.57, "current along y": 0.3, "current along z": 4.4}, "field along y": {"current along x": 1.2, "current along y": 0.099, "current along z": 2.3}, "field along z": {"current along x": 3.9, "current along y": 0.76, "current along z": 1.9}}}, "Fermi_surface": {"r²SCAN": {"rho_lambda_1e-16_ohm_m2": {"along a": 19.9, "along b": 6.41, "along c": 68.6, "mean": 13.6}, "mean_speed_1e5_m_s": 3.7, "ballistic_conductance_1e15_S_m2": {"(001)": 0.211, "(100)": 0.413, "(010)": 0.887, "(110)": 0.861, "(101)": 0.286, "(011)": 0.797, "(111)": 0.779}}, "PBEsol": {"rho_lambda_1e-16_ohm_m2": {"along a": 19.8, "along b": 6.34, "along c": 68.6, "mean": 13.5}, "mean_speed_1e5_m_s": 3.53, "ballistic_conductance_1e15_S_m2": {"(001)": 0.211, "(100)": 0.416, "(010)": 0.897, "(110)": 0.87, "(101)": 0.289, "(011)": 0.806, "(111)": 0.788}}, "LAK": {"rho_lambda_1e-16_ohm_m2": {"along a": 20.8, "along b": 6.51, "along c": 73.8, "mean": 13.9}, "mean_speed_1e5_m_s": 3.77, "ballistic_conductance_1e15_S_m2": {"(001)": 0.202, "(100)": 0.399, "(010)": 0.87, "(110)": 0.844, "(101)": 0.274, "(011)": 0.781, "(111)": 0.764}}, "HSE06": {"rho_lambda_1e-16_ohm_m2": {"along a": 28.0, "along b": 7.12, "along c": 82.3, "mean": 15.9}, "mean_speed_1e5_m_s": 4.62, "ballistic_conductance_1e15_S_m2": {"(001)": 0.181, "(100)": 0.319, "(010)": 0.786, "(110)": 0.761, "(101)": 0.232, "(011)": 0.706, "(111)": 0.688}}, "r²SCAN with spin–orbit coupling": {"rho_lambda_1e-16_ohm_m2": {"along a": 22.4, "along b": 6.4, "along c": 72.0, "mean": 14.0}, "mean_speed_1e5_m_s": 3.52, "ballistic_conductance_1e15_S_m2": {"(001)": 0.199, "(100)": 0.374, "(010)": 0.88, "(110)": 0.852, "(101)": 0.268, "(011)": 0.79, "(111)": 0.771}}}, "at_0_K": {"Hall_coefficient_1e-10_m3_C": {"r²SCAN": {"equal_mean_free_paths": {"field along a": -1.71, "field along b": -8.46, "field along c": -2.69, "mean": -4.28}, "equal_relaxation_times": {"field along a": 0.029, "field along b": -10.4, "field along c": -1.89, "mean": -4.08}}}, "largest_change_of_a_component_with_finer_meshes_and_sheets_in_r²SCAN": {"equal_mean_free_paths": {"1e-10_m3_C": 0.042, "percent_of_the_largest_component": 0.5}, "equal_relaxation_times": {"1e-10_m3_C": 0.031, "percent_of_the_largest_component": 0.3}}}, "copper_calculated_likewise": {"Hall_coefficient_at_295_K_1e-10_m3_C": {"with_the_phonons'_scattering": {"r²SCAN": -0.399, "PBEsol": -0.389, "RPBE": -0.477}, "equal_mean_free_paths": {"r²SCAN": -0.357, "PBEsol": -0.358, "LAK": -0.35, "HSE06": -0.375}, "equal_relaxation_times": {"r²SCAN": -0.452, "PBEsol": -0.453, "LAK": -0.444, "HSE06": -0.472}}, "transverse_magnetoresistance_at_100_T_nm_percent": {"r²SCAN": 0.027, "PBEsol": 0.027, "LAK": 0.027, "HSE06": 0.028}}, "structure_in_r²SCAN": {"conventional_cell": {"lengths_A": [10.8211, 3.1824, 6.321], "angles_deg": [90.0, 90.0, 90.0]}, "primitive_vectors_A": [[10.8211, 0.0, 0.0], [0.0, 3.1824, 0.0], [0.0, 0.0, 6.321]], "fractional_sites": [["Ta", 0.25, 0.0, 0.1444], ["Ta", 0.75, 0.0, 0.8556], ["Ta", 0.044, 0.0, 0.7774], ["Ta", 0.456, 0.0, 0.7774], ["Ta", 0.956, 0.0, 0.2226], ["Ta", 0.544, 0.0, 0.2226], ["Ru", 0.25, 0.5, 0.7985], ["Ru", 0.75, 0.5, 0.2015], ["Ru", 0.1251, 0.5, 0.4262], ["Ru", 0.3749, 0.5, 0.4262], ["Ru", 0.8749, 0.5, 0.5738], ["Ru", 0.6251, 0.5, 0.5738], ["B", 0.25, 0.0, 0.5508], ["B", 0.75, 0.0, 0.4492], ["B", 0.0842, 0.5, 0.05], ["B", 0.4158, 0.5, 0.05], ["B", 0.9158, 0.5, 0.95], ["B", 0.5842, 0.5, 0.95]]}, "notes_on_the_results": {"doubts": ["In HSE06 the program warned of a possible lower state, with a gap or unpaired spins, though true metals can get that warning too. None was searched for.", "For a field along at least one axis, the Hall coefficient's sign depends on the scattering.", "In r²SCAN its ρλ differs 11-fold between directions, so a polycrystal's Hall coefficient can lie far from this mean."]}, "run_times": ["r²SCAN relaxation of the crystal, with a search for lower electronic states, in our DFT code (18 atoms): 1,878 s on 16 vCPUs (AMD EPYC).", "r²SCAN Fermi sheets at 295 K, with their orbits in a magnetic field, in our DFT code (18 atoms): 360 s on 16 vCPUs (AMD EPYC).", "r²SCAN Fermi sheets at 0 K, with their orbits in a magnetic field, in our DFT code, 2 runs (18 atoms): 90 to 131 s each on 16 vCPUs (AMD EPYC, Intel Xeon).", "PBEsol Fermi sheets at 295 K, with their orbits in a magnetic field, in our DFT code (18 atoms): 408 s on 16 vCPUs (Intel Xeon).", "LAK Fermi sheets at 295 K, with their orbits in a magnetic field, in our DFT code (18 atoms): 431 s on 16 vCPUs (Intel Xeon).", "HSE06 Fermi sheets at 295 K, with their orbits in a magnetic field, in our DFT code (18 atoms): 521 s on 16 vCPUs (Intel Xeon).", "r²SCAN with spin–orbit coupling Fermi sheets at 295 K, with their orbits in a magnetic field, in our DFT code, in which at least one calculation stopped for want of memory: 643 s on 16 vCPUs (Intel Xeon).", "r²SCAN with spin–orbit coupling Fermi sheets at 295 K, with their orbits in a magnetic field, in our DFT code (18 atoms): 354 s on 16 vCPUs (AMD EPYC 9755).", "r²SCAN Fermi sheets at 295 K, for the sum over their triangles, in our DFT code (18 atoms): 275 s on 16 vCPUs (AMD EPYC).", "PBEsol Fermi sheets at 295 K, for the sum over their triangles, in our DFT code (18 atoms): 462 s on 16 vCPUs (Intel Xeon).", "LAK Fermi sheets at 295 K, for the sum over their triangles, in our DFT code (18 atoms): 440 s on 16 vCPUs (Intel Xeon).", "HSE06 Fermi sheets at 295 K, for the sum over their triangles, in our DFT code (18 atoms): 831 s on 16 vCPUs (Intel Xeon).", "r²SCAN with spin–orbit coupling Fermi sheets at 295 K, for the sum over their triangles, in our DFT code, in which at least one calculation stopped for want of memory (18 atoms): 982 s on 16 vCPUs (Intel Xeon).", "r²SCAN with spin–orbit coupling Fermi sheets at 295 K, for the sum over their triangles, in our DFT code (18 atoms): 1,412 s on 32 vCPUs (Intel Xeon).", "r²SCAN Fermi sheets at 0 K, for the sum over their triangles, in our DFT code (18 atoms): 91 s on 16 vCPUs (AMD EPYC)."]}